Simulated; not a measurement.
{"material": "amorphous Si₀.₆Sc₀.₄O₁.₈ on Si", "family": "amorphous insulators on silicon, germanium and other cubic channels", "design": {"channel": "Si", "host": "Si", "guest": "Sc", "share": 0.4, "nitrogen": 0}, "what": "one cell of amorphous Si₀.₆Sc₀.₄O₁.₈", "formula": "Sc16O72Si24", "method": "Quenched from the melt with the learned potential PET-MAD, which also gave the vibrations, and relaxed with its cell in r²SCAN (our DFT code). The gap with vibrations is from one snapshot, so its difference from the gap at rest is noisy. A gap is at Γ. It passes over one filled level for every 20 anions, and up to as many empty ones that are spread over fewer than ten atoms. The optical permittivity is from r²SCAN in VASP.", "check_against_measurements": {"summary": "This method failed its check, against internal photoemission from one group on 12 channels and photoemission from seven groups on silicon. Between channels, a change in the insulator's conduction edge over the channel's valence edge was 0.68 eV off (root mean square), where 0.5 was allowed and predicting no change gives 0.70. A change of insulator was 0.69 eV off for electrons, against 0.64, and 0.87 for holes, against 0.92. Without silica, both were about twice as far off as predicting no change. Against internal photoemission, the conduction edges of insulators other than silica lay 0.5 eV too low on silicon, on average, and 0.5 eV too high on germanium. Barriers for holes were 0.7 eV too high on average, and Al₂O₃'s and HfO₂'s on silicon 0.9 to 2.3 eV too high. Nine of the alloy channels weren't compared, SiGe among them. The channel's gap, which the barrier for electrons subtracts, is unchecked, as are the density, the permittivity and the bonds.", "properties": {}}, "caveats": ["By our own rule, a cell is partly crystallised if its cations' strongest Bragg peak is over half a perfect crystal's. Glassy ones have 0.15 to 0.4 of it, and some lie between.", "The hybrid's gaps of these glasses can miss those of real films by about 2 eV either way. Silica's is 9.9 eV against a measured 8.9 (Afanas'ev and Stesmans, 2000)."], "quench_ps": 14.1, "partly_crystallised": false, "density_g_cm3": 2.664, "optical_permittivity_zz": 2.691, "gap_ev": {"r2scan": 5.076, "hse06": 6.209, "dielectric_dependent_pbe0": 8.236, "dielectric_dependent_pbe0_with_vibrations": 7.659}, "cations": {"Sc": {"anions_around": 5.75, "median_bond_angstrom": 2.143}, "Si": {"anions_around": 4.0, "median_bond_angstrom": 1.62}}, "largest_force_left_ev_angstrom": 0.024, "structure_from_learned_potential": {"lattice_angstrom": [[11.708, 0.0, 0.0], [0.0, 11.708, 0.0], [0.0, 0.0, 11.708]], "sites_fractional": [["Sc", 0.2928, 0.9691, 0.4029], ["O", 0.7217, 0.3795, 0.5329], ["Si", 0.4719, 0.3231, 0.1268], ["O", 0.4452, 0.4565, 0.0835], ["Si", 0.5292, 0.5661, 0.104], ["Sc", 0.682, 0.8484, 0.7665], ["Sc", 0.8838, 0.9765, 0.2363], ["O", 0.8858, 0.3431, 0.7164], ["O", 0.5341, 0.5933, 0.2418], ["O", 0.9053, 0.6222, 0.1063], ["O", 0.4591, 0.3539, 0.4974], ["Si", 0.9751, 0.1884, 0.1473], ["Si", 0.6841, 0.0805, 0.8564], ["O", 0.6202, 0.5493, 0.4418], ["O", 0.0356, 0.4348, 0.8373], ["O", 0.2354, 0.846, 0.3111], ["O", 0.1898, 0.8784, 0.7671], ["Si", 0.0134, 0.3954, 0.7049], ["O", 0.8932, 0.2851, 0.0934], ["Sc", 0.1356, 0.2077, 0.3319], ["O", 0.9376, 0.0696, 0.0893], ["O", 0.3263, 0.2429, 0.6449], ["Sc", 0.9976, 0.9318, 0.0044], ["Si", 0.5047, 0.8483, 0.5088], ["O", 0.1298, 0.6381, 0.7845], ["O", 0.613, 0.9161, 0.0695], ["O", 0.5522, 0.2151, 0.6461], ["O", 0.1641, 0.0966, 0.7144], ["O", 0.5041, 0.6216, 0.8271], ["O", 0.8289, 0.1645, 0.5533], ["Si", 0.733, 0.8747, 0.0114], ["Si", 0.4488, 0.3076, 0.6284], ["O", 0.0126, 0.8871, 0.2766], ["O", 0.9534, 0.148, 0.2862], ["O", 0.8126, 0.803, 0.4764], ["Si", 0.856, 0.7251, 0.5796], ["Sc", 0.7483, 0.2484, 0.6597], ["O", 0.8077, 0.4366, 0.9555], ["Si", 0.1307, 0.8374, 0.2233], ["O", 0.0533, 0.4912, 0.2113], ["O", 0.7224, 0.7627, 0.9297], ["O", 0.9961, 0.7166, 0.5839], ["Si", 0.193, 0.209, 0.6232], ["Sc", 0.8596, 0.2397, 0.4101], ["O", 0.4876, 0.6812, 0.0416], ["O", 0.6595, 0.5428, 0.0667], ["Sc", 0.3592, 0.4193, 0.3703], ["Si", 0.3354, 0.6529, 0.5211], ["Si", 0.5088, 0.9568, 0.9829], ["Si", 0.4968, 0.5443, 0.7128], ["O", 0.9923, 0.3482, 0.3814], ["Sc", 0.2609, 0.1047, 0.1061], ["O", 0.0767, 0.8006, 0.9433], ["O", 0.7437, 0.9237, 0.305], ["Si", 0.0392, 0.6007, 0.1261], ["Si", 0.6551, 0.5789, 0.3074], ["Sc", 0.8921, 0.3048, 0.9009], ["O", 0.3446, 0.575, 0.4105], ["Si", 0.7228, 0.8083, 0.3708], ["O", 0.0708, 0.5651, 0.4181], ["O", 0.7562, 0.9706, 0.9071], ["O", 0.3845, 0.781, 0.4983], ["O", 0.3818, 0.9718, 0.0298], ["O", 0.1569, 0.9205, 0.111], ["O", 0.7164, 0.2309, 0.3311], ["O", 0.0984, 0.5609, 0.0063], ["O", 0.6021, 0.296, 0.0905], ["O", 0.4744, 0.3417, 0.2693], ["O", 0.8103, 0.5953, 0.5595], ["O", 0.11, 0.3068, 0.6655], ["O", 0.4145, 0.6053, 0.6238], ["O", 0.0233, 0.2046, 0.8667], ["O", 0.3221, 0.7395, 0.909], ["O", 0.3708, 0.0056, 0.7191], ["Si", 0.0742, 0.451, 0.3399], ["O", 0.8221, 0.7859, 0.6984], ["O", 0.7501, 0.1993, 0.8441], ["Si", 0.699, 0.5155, 0.553], ["Si", 0.4539, 0.7191, 0.9136], ["O", 0.1101, 0.7067, 0.1805], ["O", 0.7364, 0.6891, 0.2986], ["O", 0.2564, 0.0939, 0.2849], ["O", 0.2193, 0.9517, 0.5512], ["O", 0.9938, 0.9808, 0.8338], ["O", 0.6644, 0.0267, 0.7284], ["O", 0.9316, 0.6376, 0.861], ["O", 0.8459, 0.8741, 0.0878], ["O", 0.5638, 0.8546, 0.6344], ["O", 0.5923, 0.7986, 0.417], ["O", 0.1733, 0.0524, 0.9422], ["Sc", 0.8047, 0.6079, 0.976], ["Si", 0.0791, 0.6074, 0.5493], ["O", 0.5595, 0.0723, 0.9193], ["O", 0.1975, 0.3781, 0.3425], ["O", 0.1712, 0.1738, 0.4945], ["O", 0.1122, 0.2091, 0.1495], ["Sc", 0.6154, 0.3433, 0.3778], ["O", 0.5159, 0.848, 0.8855], ["Sc", 0.5113, 0.0413, 0.6434], ["Sc", 0.7405, 0.3857, 0.109], ["Si", 0.2438, 0.9696, 0.6823], ["Sc", 0.0387, 0.7802, 0.7807], ["O", 0.7125, 0.4565, 0.274], ["O", 0.2057, 0.6567, 0.5669], ["O", 0.0287, 0.5008, 0.6198], ["O", 0.3739, 0.2315, 0.0962], ["Sc", 0.2347, 0.8731, 0.9473], ["O", 0.4643, 0.9806, 0.4833], ["O", 0.4585, 0.4107, 0.7226], ["Si", 0.0831, 0.0868, 0.8418], ["Si", 0.054, 0.5704, 0.876], ["O", 0.6286, 0.5412, 0.6685]]}, "structure_after_r2scan": {"lattice_angstrom": [[11.442, -0.327, -0.133], [-0.327, 11.751, 0.05], [-0.133, 0.05, 11.809]], "sites_fractional": [["Sc", 0.301, 0.9646, 0.404], ["O", 0.7108, 0.3844, 0.5443], ["Si", 0.485, 0.3087, 0.1326], ["O", 0.4473, 0.4352, 0.081], ["Si", 0.5269, 0.5519, 0.1023], ["Sc", 0.6878, 0.8502, 0.7664], ["Sc", 0.889, 0.9718, 0.2315], ["O", 0.8854, 0.3465, 0.7249], ["O", 0.5237, 0.5713, 0.2426], ["O", 0.9017, 0.5858, 0.1115], ["O", 0.4606, 0.3628, 0.4889], ["Si", 0.9813, 0.1874, 0.1471], ["Si", 0.6888, 0.0769, 0.865], ["O", 0.6113, 0.5505, 0.4429], ["O", 0.0443, 0.4427, 0.8392], ["O", 0.2422, 0.845, 0.3053], ["O", 0.1837, 0.8858, 0.7617], ["Si", 0.0163, 0.4008, 0.709], ["O", 0.9069, 0.289, 0.0955], ["Sc", 0.1481, 0.2098, 0.3307], ["O", 0.9341, 0.0712, 0.0856], ["O", 0.3134, 0.2367, 0.611], ["Sc", 0.997, 0.9404, 0.9968], ["Si", 0.5087, 0.8544, 0.5108], ["O", 0.1257, 0.6523, 0.7821], ["O", 0.6137, 0.9001, 0.0706], ["O", 0.543, 0.2206, 0.6421], ["O", 0.1582, 0.1033, 0.7126], ["O", 0.4844, 0.6142, 0.8252], ["O", 0.8261, 0.1689, 0.5663], ["Si", 0.7333, 0.8641, 0.0114], ["Si", 0.4395, 0.3093, 0.6141], ["O", 0.0165, 0.888, 0.2848], ["O", 0.9623, 0.1406, 0.2824], ["O", 0.8107, 0.809, 0.4743], ["Si", 0.8555, 0.7308, 0.5755], ["Sc", 0.7448, 0.2523, 0.6653], ["O", 0.8028, 0.4323, 0.9558], ["Si", 0.1286, 0.8407, 0.2233], ["O", 0.0839, 0.4939, 0.2095], ["O", 0.722, 0.7568, 0.9245], ["O", 0.9972, 0.7194, 0.5746], ["Si", 0.1723, 0.2127, 0.6138], ["Sc", 0.8848, 0.2198, 0.4197], ["O", 0.4813, 0.6629, 0.0388], ["O", 0.6626, 0.5426, 0.0758], ["Sc", 0.3831, 0.4437, 0.3549], ["Si", 0.3327, 0.66, 0.5163], ["Si", 0.5088, 0.9442, 0.9846], ["Si", 0.4855, 0.5434, 0.7086], ["O", 0.9966, 0.3476, 0.3655], ["Sc", 0.2607, 0.0945, 0.1112], ["O", 0.0658, 0.8077, 0.9381], ["O", 0.7429, 0.9259, 0.3007], ["Si", 0.0426, 0.5951, 0.1259], ["Si", 0.6513, 0.5742, 0.3107], ["Sc", 0.8973, 0.3086, 0.9072], ["O", 0.339, 0.5899, 0.4034], ["Si", 0.7178, 0.8112, 0.3682], ["O", 0.0693, 0.5619, 0.4168], ["O", 0.7591, 0.9657, 0.912], ["O", 0.3785, 0.7933, 0.5007], ["O", 0.3804, 0.9588, 0.0295], ["O", 0.1532, 0.9261, 0.1117], ["O", 0.7365, 0.2295, 0.3435], ["O", 0.1018, 0.5726, 0.005], ["O", 0.6205, 0.295, 0.104], ["O", 0.4816, 0.3288, 0.2719], ["O", 0.8041, 0.6012, 0.5597], ["O", 0.1143, 0.3171, 0.6709], ["O", 0.4172, 0.611, 0.6136], ["O", 0.0274, 0.2101, 0.8677], ["O", 0.3099, 0.7338, 0.9164], ["O", 0.3716, 0.0161, 0.7263], ["Si", 0.0888, 0.4515, 0.3386], ["O", 0.8314, 0.7909, 0.6956], ["O", 0.7544, 0.1988, 0.8531], ["Si", 0.6882, 0.5178, 0.5573], ["Si", 0.4428, 0.7087, 0.9144], ["O", 0.0968, 0.714, 0.1761], ["O", 0.7253, 0.6935, 0.2963], ["O", 0.2617, 0.0932, 0.2956], ["O", 0.223, 0.9747, 0.5491], ["O", 0.9844, 0.987, 0.8275], ["O", 0.6654, 0.029, 0.7361], ["O", 0.9272, 0.6335, 0.8603], ["O", 0.8499, 0.8634, 0.088], ["O", 0.5684, 0.8547, 0.636], ["O", 0.5864, 0.8016, 0.4168], ["O", 0.1684, 0.0517, 0.9402], ["Sc", 0.8018, 0.601, 0.9735], ["Si", 0.0746, 0.6087, 0.5455], ["O", 0.5641, 0.0631, 0.9281], ["O", 0.2139, 0.383, 0.3507], ["O", 0.1121, 0.1797, 0.4952], ["O", 0.1234, 0.2059, 0.1505], ["Sc", 0.6277, 0.332, 0.382], ["O", 0.5111, 0.8388, 0.8863], ["Sc", 0.5131, 0.0466, 0.6465], ["Sc", 0.7616, 0.3951, 0.1207], ["Si", 0.2407, 0.9825, 0.682], ["Sc", 0.0263, 0.7846, 0.7755], ["O", 0.7171, 0.4594, 0.2844], ["O", 0.205, 0.659, 0.5683], ["O", 0.0224, 0.5038, 0.62], ["O", 0.3889, 0.2098, 0.0976], ["Sc", 0.2324, 0.8722, 0.9419], ["O", 0.4764, 0.9871, 0.4857], ["O", 0.4391, 0.4095, 0.7103], ["Si", 0.0801, 0.0936, 0.8388], ["Si", 0.0558, 0.5789, 0.8752], ["O", 0.6223, 0.5455, 0.6728]]}, "run_times": ["r²SCAN and HSE06 on the channel's crystal in our DFT code (8 atoms): 26 s on 16 vCPUs (Intel Xeon).", "melt, quench and vibrations of the glass with PET-MAD, 6 runs (112 atoms): 978 to 3,005 s each on 4 vCPUs (AMD EPYC, Intel Xeon).", "r²SCAN relaxation of the glass in our DFT code, 6 runs (112 atoms): 117 to 459 s each on 16 vCPUs (AMD EPYC).", "levels of the glass in our DFT code, once with HSE06 and twice with dielectric-dependent PBE0, 6 runs (112 atoms): 226 to 379 s each on 16 vCPUs (AMD EPYC, Intel Xeon).", "melt and quench of the insulator on the channel with PET-MAD, 10 runs (230 atoms): 698 to 2,153 s each on 16 vCPUs (AMD EPYC, Intel Xeon).", "r²SCAN relaxation of the stack in our DFT code, 10 runs (230 atoms): 158 to 344 s each on 16 vCPUs (AMD EPYC, Intel Xeon)."]}